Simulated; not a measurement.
{"formula": "Pb2Cu(PO4)2", "space_group": "C2/m", "property": "relaxed structure and formation energy", "method": {"name": "r²SCAN+U (U = 3 eV on Cu)", "program": "dft", "known_error": "On oxides, oxysalts and halides of mono- and divalent Cu in our tests, each left out of the fit of its elements' energies, it missed measured formation enthalpies by 0.02 eV per atom on average. Its competing phases and elements may have used any of our builds. Put on one zero, their energies agreed within 0.13 meV per atom in nine of ten, but about one magnetic run in fifty ended in another state."}, "notes": ["A learned potential took the relaxation's first steps, and DFT finished it. No distortion of lower symmetry was looked for, except any that an order of spins or orbitals brings, so the crystal may be unstable against one.", "The values with spin–orbit coupling rest on a further run, with no atom moved and the spins started along c. All the others leave it out. In our tests on four compounds of Pb, formation energies lay 0.12 eV per atom below measured enthalpies on average without the coupling, and 0.03 below with it.", "The hull is built from a list of measured and predicted phases of these elements, in the same method. Most of those were relaxed by a learned potential and then loosely by DFT, which in a few left the potential's cell as it was.", "The energies of the metals with a U, and of O₂, F₂ and Cl₂, each have a shift that is fitted to measured formation enthalpies.", "A label such as O1 counts that element's sites, in the structure's order.", "The formation energy is relative to fcc Pb, Cu's fitted energy, black P (measured enthalpies usually start from red P or else from white P, which lies higher) and O₂'s fitted energy.", "Our list of phases has no other structure of this formula, so none was compared.", "Its gap is called direct or indirect in the zone of the magnetic cell, which is twice as large as the crystal's primitive cell and folds its bands.", "In our tests on ten oxides and oxychlorides of divalent Cu, the gap in r²SCAN with a U missed measured ones by 0.4 eV on average, and was from 1.0 too narrow to 0.4 too wide.", "r²SCAN+U can choose the wrong magnetic order, or give one to a crystal that really has none.", "Where Cu is beyond divalent, the gap and the moments can be false: r²SCAN with a U gave both to LaCuO₃, whose films are paramagnetic metals (Wang et al., arXiv:2504.07369, 2025)."], "caution": "Some of these results are doubtful; see the notes after them.", "structure": {"cell": {"a": 11.627, "b": 5.118, "c": 6.676, "beta": 105.47}, "sites": [["Pb", "4i", 0.334, 0, 0.2883], ["Cu", "2a", 0, 0, 0], ["P", "4i", 0.3583, 0, 0.7956], ["O", "4i", 0.2305, 0, 0.6531], ["O", "4i", 0.4484, 0, 0.6647], ["O", "8j", 0.1261, 0.2566, 0.0601]], "relaxed_in": "r²SCAN+U (U = 3 eV on Cu)", "before_relaxation": {"source": "a calculated one, made by putting other elements into a structure from the Materials Project or the Crystallography Open Database and relaxing it with the learned potential PET-OMat", "space_group": "C2/m", "cell": {"a": 11.784, "b": 5.159, "c": 6.772, "beta": 106.09}, "sites": [["Pb", "4i", 0.3348, 0, 0.2857], ["Cu", "2a", 0, 0, 0], ["P", "4i", 0.3576, 0, 0.7929], ["O", "4i", 0.2293, 0, 0.6521], ["O", "4i", 0.4465, 0, 0.6627], ["O", "8j", 0.1266, 0.2565, 0.0621]]}}, "values": {"formation_energy_eV_per_atom": -2.031, "energy_above_hull_meV_per_atom": 5, "band_gap_eV": 2.5, "gap_is_direct": false, "least_direct_gap_eV": 2.55, "density_g_per_cm3": 5.79, "volume_Å3_per_atom": 14.73, "magnetic_order": "antiferromagnetic", "kind_of_order_is_decided_in_this_method": true, "net_moment_μB_per_formula_unit": 0.0, "formation_energy_with_spin_orbit_eV_per_atom": -1.974, "band_gap_with_spin_orbit_eV": 2.49, "dimensions_of_bonding": 3, "is_polar": false, "nearest_neighbours_Å": {"P–O": 1.53, "Cu–O": 1.93, "Pb–O": 2.47}, "neighbours": {"Pb": "9 O at 2.47 to 2.99 Å", "Cu": "4 O at 1.93 Å [CuO₄ square, angles 86 to 94°]", "P": "4 O (1 at 1.53, 1 at 1.54 and 2 at 1.56 Å)", "O1": "1 P at 1.54 Å and 3 Pb (2 at 2.72 and 1 at 2.99 Å)", "O2": "1 P at 1.53 Å and 2 Pb at 2.47 and 2.51 Å", "O3": "1 P at 1.56 Å, 1 Cu at 1.93 Å (P–O–Cu 129°) and 2 Pb at 2.78 and 2.82 Å"}, "shortest_distances_of_other_pairs_Å": {"Pb–P": 3.32, "Pb–Cu": 3.85}, "lowest_mixture_of_other_formulas": [{"formula": "Pb3Cu3(PO4)4", "space_group": "C2/c", "share_of_atoms": 0.667, "formation_energy_eV_per_atom": -1.975, "structure_is_from": "the Materials Project"}, {"formula": "Pb3(PO4)2", "space_group": "C2/c", "share_of_atoms": 0.333, "formation_energy_eV_per_atom": -2.159, "structure_is_from": "the Materials Project"}], "energy_above_that_mixture_meV_per_atom": 5}, "notes_on_the_results": {"notes": ["Through its 9 O, Pb shares edges with 5 Pb, 1 Cu and 4 P, and corners with 2 Pb, 2 Cu and 1 P. Through its 4 O, Cu shares edges with 2 Pb, and corners with 4 Pb and 4 P. Through its 4 O, P shares edges with 4 Pb, and corners with 1 Pb and 2 Cu.", "Occupations of the d shells' natural orbitals, out of 1 for each spin, with U = 3 eV on Cu: Cu, majority 1.00 × 3, 0.99, 0.98 and minority 1.00 × 3, 0.98, 0.32.", "The electrons with a U may settle in several states, and this is the lowest that a search found in this cell."]}, "run_times": {"relaxation_and_ground_state": ["The learned potential PET-MAD, first guess at the structure, which DFT may not use (13 atoms): 11 s on 4 vCPUs (Intel Xeon).", "r²SCAN+U single point, 8 runs: from 12 s (13 atoms, 50 k-points, spin-polarised) to 31 s (13 atoms, 72 k-points, spin-polarised, light settings) on 4 vCPUs, summing to 2.6 min.", "r²SCAN+U single point, 6 runs (26 atoms, spin-polarised, light settings): from 5 s (30 k-points) to 11 s (18 k-points) on 16 vCPUs, summing to 48 s.", "r²SCAN+U search for the lowest filling of the orbitals, 2 runs (spin-polarised, light settings): 15 s (13 atoms, 15 k-points) and 50 s (26 atoms, 8 k-points) on 4 vCPUs (Intel Xeon).", "r²SCAN+U relaxation, 4 runs (spin-polarised): from 10 s (13 atoms, 50 k-points, 8 steps) to 40 s (13 atoms, 240 k-points, 2 steps) on 16 vCPUs, summing to 1.8 min.", "r²SCAN+U single point with band energies, 4 runs (26 atoms, spin-polarised): from 11 s (18 k-points, bands at 13 k-points) to 65 s (120 k-points, bands at 15 k-points) on 16 vCPUs, summing to 2.4 min.", "r²SCAN+U+SOC single point with band energies (26 atoms, 18 k-points, bands at 13 k-points): 45 s on 16 vCPUs (Intel Xeon).", "Together these used 1.8 vCPU-hours."]}}